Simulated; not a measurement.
{"formula": "Ba3CaTi2O8", "space_group": "P-3m1", "property": "band gap", "method": {"name": "HSE06, without phonons or spin–orbit coupling, but for the values that name the coupling", "program": "dft"}, "structure": {"cell": {"a": 5.973, "c": 7.56}, "sites": [["Ba", "1a", 0, 0, 0], ["Ba", "2d", "1/3", "2/3", 0.3462], ["Ca", "1b", 0, 0, 0.5], ["Ti", "2d", "1/3", "2/3", 0.79], ["O", "2d", "1/3", "2/3", 0.0252], ["O", "6i", 0.1717, 0.8283, 0.6937]], "relaxed_in": "r²SCAN", "starting_structure": "a calculated one from the Alexandria database"}, "values": {"band_gap_eV": 5.93, "gap_type": "indirect, but nearly direct", "valence_top_at": "M", "conduction_bottom_at": "Γ", "least_direct_gap_eV": 5.95, "least_direct_gap_at": "Γ", "band_gap_with_spin_orbit_eV": 5.93}, "ground_state": {"method": "r²SCAN", "program": "dft", "energy_above_hull_meV_per_atom": 9, "band_gap_eV": 5.06, "magnetic_order": "none"}, "notes_on_the_results": {"notes": ["Spin–orbit coupling doesn't change the gap in r²SCAN on this structure, and so is taken not to change HSE06's."], "on_the_method": {"known_error": "In our tests on 35 oxides of early transition metals to which it gave over 4 eV, HSE06's gap was always wider than the measured one, mostly an edge of absorption, by 1.0 eV on average."}}, "run_times": {"this_property": ["HSE06 single point with band energies (14 atoms, 36 k-points, bands at 3 k-points): 22 s on 16 vCPUs (AMD EPYC).", "r²SCAN+SOC single point with band energies (14 atoms, 36 k-points, with a search for the band edges over many further k-points): 18 s on 16 vCPUs (AMD EPYC).", "Together these used 11 vCPU-minutes.", "Of these, the runs added for a study of the band edges with spin–orbit coupling (methods run: r²SCAN+SOC) used 4.8 vCPU-minutes.", "A calculation may also rest on runs that weren't added for it."]}}